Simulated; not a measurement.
{"subject": "A step of wet etching: the Si–O bond of Si(OH)F₂–OSi(OH)₃, attacked in water by water, with 3 further water molecules", "context": "The cluster is a free molecule that stands for one site of SiO₂, with no lattice to hold it. The etchant is met in rinses and every aqueous bath. Clusters and etchants are crossed systematically, so this needn't be a workable etch, and one step's rate isn't a film's etch rate.", "cluster_smiles": "O[Si](O)(O)[O:2][Si:1](O)(F)F", "etchant_smiles": "[OH2:3]", "numbered_atoms": "1 is the centre, 2 leaves it, and 3 or an atom like it attacks. Protons on N, O, S and halogens are free to move, so the names are of the starting forms.", "total_charge": 0, "method": {"search": "A learned potential (OrbMol-v2), with a correction for the solvent that we fitted to DFT, searched at random for the complexes, intermediates and saddles, with protons passing directly or by way of the other molecules. It kept only paths on which the named etchant breaks the named bond, though a water may bind the centre too, and which leave the cluster's other bonds whole. So an attack by another of the molecules, on another bond or on a capping group may be faster. Most of that search ran on a quicker network that we taught to copy the potential, which then refined the lowest. All structures are closed shells, so no path by way of radicals, or of the solid's own electrons and holes, was searched.", "structures_and_vibrations": "B3LYP-D4 in PySCF, in a C-PCM continuum of water with SMD's radii (but at least 2 Å for metals), then converged the lowest candidates, followed each saddle downhill to both its ends by relaxations in short steps, and gave the vibrations, by differences of its forces. Its basis is def2-SVP on H to F, and def2-TZVP on heavier atoms without the main groups' f functions, with diffuse functions on N, chalcogens and halogens. Every structure, vibration and energy here is from DFT or beyond. ", "energies": "Final energies are single points by PySCF, in the def2-TZVPD basis with density fitting, in SMD's continuum of water at 25 °C, with SMD18's radii for Br and I and at least 2 Å for each metal. Elements past Kr have def2's scalar-relativistic core potentials, and there is no other relativity, no spin–orbit coupling and no counterpoise correction. The second continuum is C-PCM, with 1.2 times the van der Waals radii (1.32 Å for H, and at least 2.4 Å for metals) and no surface tensions. The values in a vacuum are on the same structures. There most ions with two or more negative charges don't bind their last electrons, which only the basis holds in. CCSD(T) is a composite estimate of its basis limit in a vacuum, with ωB97M-V's solvation energy added: Hartree–Fock in quadruple zeta, MP2's correlation extrapolated from triple and quadruple zeta (both by PySCF), and Psi4's DLPNO-CCSD(T) less its local MP2 in triple zeta, with its normal cut-offs, but for a tight one on pairs and looser ones on triples. The bases are jun-cc-pV(n+d)Z for H, B to F and Al to Cl, cc-pwCVnZ for the d block, and aug-cc-pwCVnZ less its highest diffuse shell for the heavier p block, with core potentials from Cu on. The d block's outer cores and the heavier p block's d shells are correlated, and other cores are frozen. On 14 small reactions of ours, the local approximation was 0.014 eV (0.6% of their mean size) from canonical CCSD(T) on average, and at most 0.04 eV (3%), and bound every complex a little too weakly.", "charges_and_bond_orders": "Charges, Wiberg's bond orders (both in intrinsic atomic orbitals) and frontier levels are ωB97M-V's in SMD. Atoms are numbered by their lines in that point's own structure, and angles are in degrees.", "free_energies": "A free energy adds to each method's energy the zero-point and thermal terms of a rigid rotor and harmonic oscillator, with Grimme's free-rotor entropy for soft modes, at 1 mol/L. Each state is the lowest arrangement that was found for it, with no symmetry number or entropy of conformers, so values are for one bond. Changes of conformer and of hydrogen bonds, the moves of protons away from an intermediate's centre or within the reactants' and products' complexes, and a metal's uptake of water are all taken to be fast.", "barriers_and_rates": "The barrier is the largest rise in free energy along the path, from the separate reactants, their complex, or any intermediate that is reached before that rise's top. B3LYP-D4, with estimated thermal terms, judges which minima off the path are so reached. But where such a minimum seemed deep enough to raise the barrier, and its way in lay within about 30 kJ/mol of that top, ωB97M-V at 25 °C settles it for all methods. Every method's barrier is along the path that is lowest by ωB97M-V, which needn't be its own lowest. Rates are Eyring's, with no tunnelling or recrossing. The continuum is that of pure water at 25 °C at every temperature, which is a rough stand-in for a hot or concentrated bath, and its own entropy is counted in the energy. Bringing molecules together costs a gas's entropy here, so a barrier from the separate reactants probably grows too fast with temperature, by roughly 15 kJ/mol in 100 K, and these rates give no reliable activation energy."}, "known_errors": "These calculations missed their check against measurements, in every method. On 31 measured rates of molecules in water, ωB97M-V's barriers are 13 kJ/mol (17%) off on average, which is over a hundredfold in rate. It orders 49 of 53 clearly different pairs of molecules' rates rightly, but its differences are about as far off as the measured ones are large. Against 19 etch rates of Si, Ge and their compounds, each taken as one site's barrier, it's 27 kJ/mol (30%) off, and orders only 16 of 21 clear pairs rightly, so it doesn't predict selectivities. Its 22 activation energies are 30 kJ/mol (51%) too low on average. No molecule tested an oxidation, fluoride's attack on Si, or any bond of Si or Ge but Si–O, and nothing tested HfO₂, ZrO₂, a low-k film or any III–V compound but AlN. For Si–O bonds, ωB97M-V's barriers are 13 kJ/mol (19%) too high on average for four methylsiloxanes with H₃O⁺ and OH⁻, but 30 (30%) too low against six etch rates of silica. In our own tests, three new searches in place of the one, with an earlier and less thorough way of following them up, moved 102 barriers by 4 kJ/mol (6%) on average, 13 of them by over 10, and by at most 26. Converging and vibrating the structures again in a triple-zeta basis on every atom moved 21 smaller cases' barriers by 1.2 kJ/mol (1.4%) on average, and by at most 4. The forces leave out the grid's response. Adding it, on a finer grid, moved 34 structures' free energies by 0.3 kJ/mol on average (0.4% of a typical barrier), and by at most 3.", "separate_reactants": {"about": "The zero of every level is the cluster alone at 1 mol/L, and the etchant together with its waters at 13.8 mol/L, which is pure water's 55.3 shared among such clusters, each in the continuum.", "cluster": {"centre": "Si6", "centre's_charge": 2.1, "centre's_neighbours": [{"atoms": "Si6–O5", "group": "O(Si), which leaves", "length_ang": 1.592, "bond_order": 0.76, "charge": -1.03, "hydrogen_bonds_accepted": 0}, {"atoms": "Si6–O7", "group": "OH", "length_ang": 1.607, "bond_order": 0.8, "charge": -0.91, "hydrogen_bonds_accepted": 0, "angle_from_the_leaving_atom": 111}, {"atoms": "Si6–F8", "group": "F", "length_ang": 1.597, "bond_order": 0.64, "charge": -0.58, "hydrogen_bonds_accepted": 0, "angle_from_the_leaving_atom": 110}, {"atoms": "Si6–F9", "group": "F", "length_ang": 1.595, "bond_order": 0.65, "charge": -0.57, "hydrogen_bonds_accepted": 0, "angle_from_the_leaving_atom": 109}], "highest_filled_eV": -11.676, "lowest_empty_eV": 0.455}, "etchant_with_its_waters": {"molecules": "4 H₂O", "highest_filled_eV": -11.552}}, "mechanism": "associative: the centre takes a new group, and the bond breaks afterwards", "lowest_path_found": [{"point": "the reactants' complex", "molecules": "Si₂H₄O₅F₂ + 4 H₂O", "free_energy_at_25_C_kJ_per_mol": {"ωB97M-V": -2.0, "PBE0-D3(BJ)": -11.3, "r²SCAN-D4": -11.5, "LC-ωPBE-D3(BJ)": -2.0, "ωB97M-V in C-PCM": -3.2}, "energy_without_thermal_terms_by_ωB97M-V_kJ_per_mol": -58.9, "centre": "Si6", "centre's_charge": 2.08, "centre's_neighbours": [{"atoms": "Si6–O5", "group": "O(Si), which leaves", "length_ang": 1.596, "bond_order": 0.76, "charge": -1.03, "hydrogen_bonds_accepted": 0}, {"atoms": "Si6–O7", "group": "OH", "length_ang": 1.601, "bond_order": 0.81, "charge": -0.92, "hydrogen_bonds_accepted": 1, "angle_from_the_leaving_atom": 116}, {"atoms": "Si6–F8", "group": "F", "length_ang": 1.599, "bond_order": 0.64, "charge": -0.58, "hydrogen_bonds_accepted": 0, "angle_from_the_leaving_atom": 107}, {"atoms": "Si6–F9", "group": "F", "length_ang": 1.598, "bond_order": 0.64, "charge": -0.58, "hydrogen_bonds_accepted": 0, "angle_from_the_leaving_atom": 110}]}, {"point": "saddle 1", "what": "Between the two ends of its descents, Si6–O13 forms.", "unstable_mode_per_cm": "172i", "that_mode_mostly_changes": ["Si6–O13"], "free_energy_at_25_C_kJ_per_mol": {"ωB97M-V": 24.1, "PBE0-D3(BJ)": 27.5, "r²SCAN-D4": 21.7, "LC-ωPBE-D3(BJ)": 30.0, "ωB97M-V in C-PCM": 26.8}, "energy_without_thermal_terms_by_ωB97M-V_kJ_per_mol": -42.4, "centre": "Si6", "centre's_charge": 2.02, "centre's_neighbours": [{"atoms": "Si6–O5", "group": "O(Si), which leaves", "length_ang": 1.612, "bond_order": 0.73, "charge": -1.02, "hydrogen_bonds_accepted": 0}, {"atoms": "Si6–O7", "group": "OH", "length_ang": 1.638, "bond_order": 0.75, "charge": -0.89, "hydrogen_bonds_accepted": 1, "angle_from_the_leaving_atom": 121}, {"atoms": "Si6–F8", "group": "F", "length_ang": 1.607, "bond_order": 0.63, "charge": -0.58, "hydrogen_bonds_accepted": 0, "angle_from_the_leaving_atom": 114}, {"atoms": "Si6–F9", "group": "F", "length_ang": 1.636, "bond_order": 0.58, "charge": -0.61, "hydrogen_bonds_accepted": 0, "angle_from_the_leaving_atom": 100}, {"atoms": "Si6–O13", "group": "OH₂", "length_ang": 2.262, "bond_order": 0.23, "charge": -0.75, "hydrogen_bonds_accepted": 0, "angle_from_the_leaving_atom": 86}]}, {"point": "intermediate 1", "what": "an adduct", "molecules": "Si₂H₆O₆F₂ + 3 H₂O", "free_energy_at_25_C_kJ_per_mol": {"ωB97M-V": 17.1, "PBE0-D3(BJ)": 16.1, "r²SCAN-D4": 12.6, "LC-ωPBE-D3(BJ)": 17.7, "ωB97M-V in C-PCM": 23.0}, "energy_without_thermal_terms_by_ωB97M-V_kJ_per_mol": -49.9, "centre": "Si6", "centre's_charge": 1.99, "centre's_neighbours": [{"atoms": "Si6–O5", "group": "O(Si), which leaves", "length_ang": 1.632, "bond_order": 0.7, "charge": -1.03, "hydrogen_bonds_accepted": 0}, {"atoms": "Si6–O7", "group": "OH", "length_ang": 1.662, "bond_order": 0.71, "charge": -0.88, "hydrogen_bonds_accepted": 1, "angle_from_the_leaving_atom": 120}, {"atoms": "Si6–F8", "group": "F", "length_ang": 1.678, "bond_order": 0.54, "charge": -0.63, "hydrogen_bonds_accepted": 0, "angle_from_the_leaving_atom": 95}, {"atoms": "Si6–F9", "group": "F", "length_ang": 1.63, "bond_order": 0.6, "charge": -0.6, "hydrogen_bonds_accepted": 0, "angle_from_the_leaving_atom": 117}, {"atoms": "Si6–O12", "group": "OH₂", "length_ang": 1.907, "bond_order": 0.39, "charge": -0.71, "hydrogen_bonds_accepted": 0, "angle_from_the_leaving_atom": 92}]}, {"point": "saddle 2", "what": "Between the two ends of its descents, H21 moves from O11 to O10.", "unstable_mode_per_cm": "334i", "that_mode_mostly_changes": ["O11–H21", "O10–H21"], "free_energy_at_25_C_kJ_per_mol": {"ωB97M-V": 29.7, "PBE0-D3(BJ)": 22.4, "r²SCAN-D4": 16.8, "LC-ωPBE-D3(BJ)": 25.9, "ωB97M-V in C-PCM": 31.4}, "energy_without_thermal_terms_by_ωB97M-V_kJ_per_mol": -31.1, "centre": "Si6", "centre's_charge": 1.98, "centre's_neighbours": [{"atoms": "Si6–O5", "group": "O(Si), which leaves", "length_ang": 1.651, "bond_order": 0.66, "charge": -1.03, "hydrogen_bonds_accepted": 0}, {"atoms": "Si6–O7", "group": "OH", "length_ang": 1.679, "bond_order": 0.68, "charge": -0.89, "hydrogen_bonds_accepted": 1, "angle_from_the_leaving_atom": 122}, {"atoms": "Si6–F8", "group": "F", "length_ang": 1.705, "bond_order": 0.52, "charge": -0.65, "hydrogen_bonds_accepted": 0, "angle_from_the_leaving_atom": 92}, {"atoms": "Si6–F9", "group": "F", "length_ang": 1.639, "bond_order": 0.6, "charge": -0.6, "hydrogen_bonds_accepted": 0, "angle_from_the_leaving_atom": 119}, {"atoms": "Si6–O11", "group": "OH", "length_ang": 1.791, "bond_order": 0.5, "charge": -0.81, "hydrogen_bonds_accepted": 1, "angle_from_the_leaving_atom": 89}], "other_changing_bonds": [{"atoms": "O10–H21", "length_ang": 1.153, "bond_order": 0.47}, {"atoms": "O11–H21", "length_ang": 1.268, "bond_order": 0.36}]}, {"point": "intermediate 2", "what": "an adduct", "molecules": "Si₂H₅O₆F₂⁻ + H₃O⁺ + 2 H₂O", "free_energy_at_25_C_kJ_per_mol": {"ωB97M-V": 23.3, "PBE0-D3(BJ)": 19.6, "r²SCAN-D4": 13.5, "LC-ωPBE-D3(BJ)": 21.6, "ωB97M-V in C-PCM": 36.1}, "energy_without_thermal_terms_by_ωB97M-V_kJ_per_mol": -46.0, "centre": "Si6", "centre's_charge": 1.96, "centre's_neighbours": [{"atoms": "Si6–O5", "group": "O(Si), which leaves", "length_ang": 1.661, "bond_order": 0.65, "charge": -1.02, "hydrogen_bonds_accepted": 0}, {"atoms": "Si6–O7", "group": "OH", "length_ang": 1.665, "bond_order": 0.73, "charge": -0.92, "hydrogen_bonds_accepted": 0, "angle_from_the_leaving_atom": 119}, {"atoms": "Si6–F8", "group": "F", "length_ang": 1.704, "bond_order": 0.5, "charge": -0.65, "hydrogen_bonds_accepted": 0, "angle_from_the_leaving_atom": 93}, {"atoms": "Si6–F9", "group": "F", "length_ang": 1.747, "bond_order": 0.45, "charge": -0.63, "hydrogen_bonds_accepted": 1, "angle_from_the_leaving_atom": 90}, {"atoms": "Si6–O12", "group": "OH", "length_ang": 1.698, "bond_order": 0.64, "charge": -0.86, "hydrogen_bonds_accepted": 1, "angle_from_the_leaving_atom": 117}]}, {"point": "saddle 3", "what": "Between the two ends of its descents, H18 moves from O10 to O5.", "unstable_mode_per_cm": "526i", "that_mode_mostly_changes": ["O5–H18", "O10–H18"], "free_energy_at_25_C_kJ_per_mol": {"ωB97M-V": 35.4, "PBE0-D3(BJ)": 34.3, "r²SCAN-D4": 24.9, "LC-ωPBE-D3(BJ)": 35.2, "ωB97M-V in C-PCM": 39.6}, "energy_without_thermal_terms_by_ωB97M-V_kJ_per_mol": -27.6, "centre": "Si6", "centre's_charge": 1.97, "centre's_neighbours": [{"atoms": "Si6–O5", "group": "O(Si), which leaves", "length_ang": 1.821, "bond_order": 0.45, "charge": -0.93, "hydrogen_bonds_accepted": 1}, {"atoms": "Si6–O7", "group": "OH", "length_ang": 1.672, "bond_order": 0.69, "charge": -0.88, "hydrogen_bonds_accepted": 1, "angle_from_the_leaving_atom": 88}, {"atoms": "Si6–F8", "group": "F", "length_ang": 1.699, "bond_order": 0.52, "charge": -0.64, "hydrogen_bonds_accepted": 0, "angle_from_the_leaving_atom": 179}, {"atoms": "Si6–F9", "group": "F", "length_ang": 1.636, "bond_order": 0.59, "charge": -0.6, "hydrogen_bonds_accepted": 0, "angle_from_the_leaving_atom": 88}, {"atoms": "Si6–O11", "group": "OH", "length_ang": 1.663, "bond_order": 0.71, "charge": -0.9, "hydrogen_bonds_accepted": 0, "angle_from_the_leaving_atom": 88}], "other_changing_bonds": [{"atoms": "O5–H18", "length_ang": 1.226, "bond_order": 0.39}, {"atoms": "O10–H18", "length_ang": 1.193, "bond_order": 0.43}]}, {"point": "intermediate 3", "what": "an adduct", "molecules": "Si₂H₆O₆F₂ + 3 H₂O", "free_energy_at_25_C_kJ_per_mol": {"ωB97M-V": 31.3, "PBE0-D3(BJ)": 33.3, "r²SCAN-D4": 25.7, "LC-ωPBE-D3(BJ)": 33.7, "ωB97M-V in C-PCM": 31.4}, "energy_without_thermal_terms_by_ωB97M-V_kJ_per_mol": -34.5, "centre": "Si6", "centre's_charge": 1.99, "centre's_neighbours": [{"atoms": "Si6–O5", "group": "OH(Si), which leaves", "length_ang": 1.881, "bond_order": 0.39, "charge": -0.86, "hydrogen_bonds_accepted": 0}, {"atoms": "Si6–O7", "group": "OH", "length_ang": 1.664, "bond_order": 0.7, "charge": -0.88, "hydrogen_bonds_accepted": 1, "angle_from_the_leaving_atom": 87}, {"atoms": "Si6–F8", "group": "F", "length_ang": 1.681, "bond_order": 0.54, "charge": -0.63, "hydrogen_bonds_accepted": 0, "angle_from_the_leaving_atom": 179}, {"atoms": "Si6–F9", "group": "F", "length_ang": 1.629, "bond_order": 0.6, "charge": -0.6, "hydrogen_bonds_accepted": 0, "angle_from_the_leaving_atom": 87}, {"atoms": "Si6–O11", "group": "OH", "length_ang": 1.653, "bond_order": 0.72, "charge": -0.9, "hydrogen_bonds_accepted": 0, "angle_from_the_leaving_atom": 85}]}, {"point": "saddle 4", "what": "Between the two ends of its descents, Si6–O5 breaks.", "unstable_mode_per_cm": "119i", "that_mode_mostly_changes": ["O5–Si6"], "free_energy_at_25_C_kJ_per_mol": {"ωB97M-V": 34.1, "PBE0-D3(BJ)": 38.9, "r²SCAN-D4": 31.6, "LC-ωPBE-D3(BJ)": 40.3, "ωB97M-V in C-PCM": 34.7}, "energy_without_thermal_terms_by_ωB97M-V_kJ_per_mol": -27.3, "centre": "Si6", "centre's_charge": 2.01, "centre's_neighbours": [{"atoms": "Si6–O5", "group": "OH(Si), which leaves", "length_ang": 2.238, "bond_order": 0.21, "charge": -0.88, "hydrogen_bonds_accepted": 0}, {"atoms": "Si6–O7", "group": "OH", "length_ang": 1.617, "bond_order": 0.8, "charge": -0.92, "hydrogen_bonds_accepted": 0, "angle_from_the_leaving_atom": 86}, {"atoms": "Si6–F8", "group": "F", "length_ang": 1.612, "bond_order": 0.61, "charge": -0.59, "hydrogen_bonds_accepted": 0, "angle_from_the_leaving_atom": 80}, {"atoms": "Si6–F9", "group": "F", "length_ang": 1.641, "bond_order": 0.58, "charge": -0.61, "hydrogen_bonds_accepted": 0, "angle_from_the_leaving_atom": 176}, {"atoms": "Si6–O12", "group": "OH", "length_ang": 1.641, "bond_order": 0.73, "charge": -0.9, "hydrogen_bonds_accepted": 0, "angle_from_the_leaving_atom": 80}]}, {"point": "the products' complex", "molecules": "SiH₄O₄ + SiH₂O₂F₂ + 3 H₂O", "free_energy_at_25_C_kJ_per_mol": {"ωB97M-V": 12.9, "PBE0-D3(BJ)": 5.8, "r²SCAN-D4": 3.8, "LC-ωPBE-D3(BJ)": 13.8, "ωB97M-V in C-PCM": 14.3}, "energy_without_thermal_terms_by_ωB97M-V_kJ_per_mol": -40.2, "centre": "Si6", "centre's_charge": 2.06, "centre's_neighbours": [{"atoms": "Si6–O5", "group": "OH(Si), which leaves", "length_ang": 3.613, "bond_order": 0, "charge": -0.9, "hydrogen_bonds_accepted": 1}, {"atoms": "Si6–O7", "group": "OH", "length_ang": 1.607, "bond_order": 0.8, "charge": -0.93, "hydrogen_bonds_accepted": 1}, {"atoms": "Si6–F8", "group": "F", "length_ang": 1.604, "bond_order": 0.63, "charge": -0.58, "hydrogen_bonds_accepted": 0}, {"atoms": "Si6–F9", "group": "F", "length_ang": 1.598, "bond_order": 0.64, "charge": -0.58, "hydrogen_bonds_accepted": 0}, {"atoms": "Si6–O10", "group": "OH", "length_ang": 1.605, "bond_order": 0.82, "charge": -0.93, "hydrogen_bonds_accepted": 0}]}], "barrier": {"at_25_C_kJ_per_mol": {"ωB97M-V": 37.4, "PBE0-D3(BJ)": 50.1, "r²SCAN-D4": 43.2, "LC-ωPBE-D3(BJ)": 42.3, "ωB97M-V in C-PCM": 42.8}, "range_over_the_methods_kJ_per_mol": 12.7, "that_range_as_percent_of_ωB97M-V's_barrier": 34, "by_ωB97M-V_it_runs": "from the reactants' complex to saddle 3", "its_parts_by_ωB97M-V_kJ_per_mol": {"energy_in_a_vacuum": 61.2, "the_continuum": -30.0, "zero_point_energy": -1.6, "thermal_enthalpy": -5.7, "minus_T_times_entropy": 13.5}, "the_same_rise_by_the_structures'_B3LYP-D4_kJ_per_mol": 51.6}, "rates": [{"celsius": 25, "barrier_by_ωB97M-V_kJ_per_mol": 37.4, "log10_of_the_rate_per_second_in_pure_water": {"ωB97M-V": 6.2, "PBE0-D3(BJ)": 4.0, "r²SCAN-D4": 5.2, "LC-ωPBE-D3(BJ)": 5.4, "ωB97M-V in C-PCM": 5.3}}, {"celsius": 80, "barrier_by_ωB97M-V_kJ_per_mol": 46.8, "log10_of_the_rate_per_second_in_pure_water": {"ωB97M-V": 5.9, "PBE0-D3(BJ)": 5.3, "r²SCAN-D4": 6.4, "LC-ωPBE-D3(BJ)": 5.4, "ωB97M-V in C-PCM": 5.3}}, {"celsius": 160, "barrier_by_ωB97M-V_kJ_per_mol": 63.5, "log10_of_the_rate_per_second_in_pure_water": {"ωB97M-V": 5.3, "PBE0-D3(BJ)": 5.2, "r²SCAN-D4": 6.1, "LC-ωPBE-D3(BJ)": 5.1, "ωB97M-V in C-PCM": 4.8}}], "net_reaction": {"about": "That bond's reaction with the neutral reagent, between separate molecules in the continuum with no explicit water, each at 1 mol/L but for water, which is pure. Against eight measured equilibria, ωB97M-V's net reactions are 28 kJ/mol (109%) too favourable for the four in which HF replaces a borate's OH, and 6 (47%) off on average for the rest.", "smiles": "O + O[Si](O)(O)O[Si](O)(F)F >> O[Si](O)(F)F + O[Si](O)(O)O", "free_energy_at_25_C_kJ_per_mol": {"ωB97M-V": -2.6, "PBE0-D3(BJ)": -2.1, "r²SCAN-D4": -2.9, "LC-ωPBE-D3(BJ)": -0.9, "CCSD(T)": -0.2, "ωB97M-V in C-PCM": -1.6}, "energy_without_thermal_terms_by_ωB97M-V_kJ_per_mol": 17.3}, "other_saddles_or_held_points": {"about": "These are the structures' own B3LYP-D4 energies, with no thermal terms, above the reactants' complex. None is on the paths above.", "list": [{"between": ["the products' complex", "intermediate 2"], "is_a_saddle": true, "energy_kJ_per_mol": 62.4, "changing_bonds_ang": ["O–Si 1.91", "O–H 1.20", "O–H 1.23"]}]}, "starts_in_the_search": 10576, "series": ["Si–OSi(OH)₃, with OH or F on the centre, in which what changes is the number of F groups on the centre", "M(OH)F₂–OM(OH)₃, in which what changes is the element M", "Si(OH)F₂–OSi(OH)₃ with each etchant"], "structures_ang": {"the separate cluster": ["O -1.873 1.685 -0.777", "Si -0.954 0.345 -0.823", "O -0.607 0.201 -2.406", "O -1.655 -0.974 -0.166", "O 0.406 0.544 0.062", "Si 1.476 0.082 1.145", "O 1.828 -1.475 0.961", "F 0.938 0.383 2.619", "F 2.775 0.997 1.005", "H -2.226 1.993 0.071", "H -0.064 -0.541 -2.711", "H -2.493 -1.302 -0.526", "H 2.450 -1.937 1.546"], "the reactants' complex": ["O -0.316 -0.448 -2.248", "Si -0.944 -1.577 -1.262", "O -2.265 -1.065 -0.465", "O -1.295 -2.928 -2.103", "O 0.195 -2.074 -0.184", "Si 1.556 -1.813 0.609", "O 1.621 -0.454 1.453", "F 1.813 -3.088 1.539", "F 2.793 -1.794 -0.402", "O 0.019 2.007 -1.203", "O -0.418 0.473 2.702", "O 2.338 1.939 0.173", "O -1.895 1.386 0.610", "H -0.185 0.479 -1.914", "H -2.239 -0.163 -0.053", "H -1.983 -2.892 -2.784", "H 0.807 -0.113 1.973", "H -0.026 2.776 -1.792", "H 0.905 2.050 -0.750", "H -0.927 -0.226 3.142", "H -1.016 0.831 1.998", "H 3.121 1.792 -0.379", "H 2.202 1.092 0.653", "H -1.252 1.775 -0.036", "H -2.607 2.034 0.721"], "saddle 1": ["O -1.338 -2.227 -0.161", "Si -1.008 -1.175 1.038", "O -1.895 -1.519 2.358", "O 0.539 -1.278 1.567", "O -1.306 0.339 0.514", "Si -1.256 1.625 -0.457", "O -0.676 1.512 -1.985", "F -1.186 3.032 0.315", "F -2.835 1.715 -0.875", "O 1.968 -0.741 -0.712", "O -0.119 -1.313 -2.437", "O 1.184 1.247 2.724", "O 0.949 1.718 0.037", "H -0.977 -2.004 -1.054", "H -2.861 -1.466 2.309", "H 1.213 -1.196 0.849", "H 0.268 1.689 -2.117", "H 2.881 -0.968 -0.943", "H 1.404 -1.038 -1.463", "H -0.145 -1.772 -3.291", "H -0.438 -0.405 -2.607", "H 1.056 0.294 2.533", "H 2.070 1.311 3.113", "H 1.077 1.705 1.018", "H 1.430 0.914 -0.274"], "intermediate 1": ["O -0.805 -1.215 -3.351", "Si -0.891 -0.835 -1.763", "O -1.811 -1.969 -1.029", "O -1.552 0.654 -1.757", "O 0.582 -0.802 -1.077", "Si 1.645 -0.728 0.158", "O 2.403 0.705 0.528", "F 2.943 -1.293 -0.743", "F 1.714 -2.028 1.139", "O -0.980 2.016 0.529", "O 1.358 3.285 0.316", "O 0.299 -0.134 1.372", "O -1.594 -1.988 1.733", "H -0.601 -2.129 -3.597", "H -1.781 -2.037 -0.047", "H -1.415 1.216 -0.955", "H 3.277 0.790 0.117", "H -0.215 2.646 0.431", "H -1.639 2.450 1.092", "H 1.798 2.406 0.370", "H 1.568 3.619 -0.570", "H -0.388 -0.818 1.605", "H -0.201 0.706 1.134", "H -2.391 -1.698 2.206", "H -1.325 -2.817 2.161"], "saddle 2": ["O -1.210 -1.369 -3.192", "Si -0.860 -0.554 -1.821", "O -2.308 -0.097 -1.171", "O 0.091 0.711 -2.201", "O -0.216 -1.476 -0.668", "Si 1.030 -1.834 0.354", "O 2.187 -0.694 0.780", "F 2.006 -2.397 -0.925", "F 1.093 -3.328 1.026", "O -1.846 0.250 1.487", "O 0.008 -1.288 1.719", "O 1.340 1.814 -0.040", "O -0.761 2.615 1.497", "H -0.487 -1.619 -3.787", "H -2.880 0.514 -1.660", "H 0.556 1.186 -1.465", "H 3.010 -0.778 0.273", "H -1.463 1.190 1.542", "H -2.172 0.147 0.556", "H 0.422 -1.248 2.594", "H -0.961 -0.477 1.612", "H 1.734 0.998 0.353", "H 2.084 2.410 -0.217", "H 0.062 2.416 0.984", "H -0.460 2.907 2.371"], "intermediate 2": ["O 0.824 0.013 -2.233", "Si -0.080 1.185 -1.553", "O 0.933 2.046 -0.576", "O -0.587 2.236 -2.700", "O -1.321 0.561 -0.738", "Si -1.913 0.097 0.743", "O -3.557 -0.084 0.937", "F -2.041 1.706 1.292", "F -1.773 -1.584 0.289", "O 0.535 -2.334 -0.834", "O 2.923 0.651 0.689", "O -0.780 -0.232 1.964", "O 1.479 -1.323 1.368", "H 0.790 -0.882 -1.820", "H 0.572 2.789 -0.068", "H -1.267 1.954 -3.329", "H -3.879 -0.971 0.724", "H -0.401 -2.258 -0.534", "H 0.663 -3.242 -1.150", "H 2.270 1.253 0.256", "H 3.274 1.143 1.448", "H 0.588 -0.912 1.664", "H -0.607 0.532 2.534", "H 2.100 -0.530 1.117", "H 1.256 -1.813 0.510"], "saddle 3": ["O 0.454 1.531 -1.599", "Si 1.326 1.072 -0.297", "O 2.100 2.357 0.338", "O 2.505 0.006 -0.669", "O 0.321 0.325 0.798", "Si -1.206 0.946 1.571", "O -2.077 0.050 0.461", "F -2.619 1.518 2.321", "F -0.771 0.161 2.938", "O 0.642 -2.050 1.108", "O -0.635 2.485 1.300", "O -1.120 -0.681 -1.978", "O 1.030 -2.282 -1.466", "H -0.164 0.840 -1.940", "H 1.513 2.972 0.809", "H 2.215 -0.842 -1.066", "H -3.039 0.107 0.565", "H 0.508 -0.870 1.000", "H 1.440 -2.242 1.630", "H -1.579 -0.508 -1.118", "H -1.231 3.198 1.571", "H 0.202 -1.853 -1.798", "H -1.815 -0.809 -2.640", "H 1.177 -3.074 -2.006", "H 0.823 -2.359 0.167"], "intermediate 3": ["O 2.163 2.320 -0.531", "Si 1.347 0.930 -0.719", "O 2.469 -0.236 -0.858", "O 0.326 1.019 -1.981", "O 0.447 0.548 0.657", "Si -1.067 1.404 1.373", "O -1.969 0.180 0.699", "F -2.401 2.180 2.041", "F -0.435 1.087 2.840", "O 0.938 -1.717 1.647", "O -0.538 2.735 0.547", "O -1.246 -1.174 -1.578", "O 1.026 -2.587 -0.925", "H 1.624 3.080 -0.258", "H 2.127 -1.154 -0.979", "H -0.317 0.270 -2.047", "H -2.920 0.235 0.877", "H 0.651 -0.375 1.106", "H 0.186 -2.051 2.162", "H -1.999 -1.449 -2.123", "H -1.111 3.515 0.596", "H 0.151 -2.274 -1.259", "H -1.626 -0.792 -0.750", "H 1.210 -3.431 -1.362", "H 0.965 -2.264 0.825"], "saddle 4": ["O 1.027 2.890 -0.192", "Si 0.286 1.495 -0.592", "O 0.675 1.110 -2.141", "O -1.330 1.665 -0.524", "O 0.766 0.279 0.413", "Si 0.277 0.137 2.592", "O -0.992 -0.756 2.137", "F 1.707 -0.608 2.583", "F 0.036 0.060 4.213", "O -2.094 -0.951 -0.353", "O -0.456 -1.503 -2.504", "O 0.328 1.767 2.403", "O 1.384 -2.056 -0.549", "H 1.048 3.056 0.767", "H 1.608 1.082 -2.403", "H -1.828 0.814 -0.476", "H -1.281 -0.848 1.198", "H -1.639 -1.304 -1.154", "H -2.988 -1.325 -0.356", "H -0.113 -0.605 -2.693", "H 1.057 -0.614 0.034", "H 2.290 -2.120 -0.890", "H 0.119 2.291 3.192", "H -0.687 -1.895 -3.360", "H 0.803 -2.059 -1.346"], "the products' complex": ["O -2.170 -0.310 -1.191", "Si -1.574 -0.255 0.324", "O -2.792 -0.489 1.389", "O -0.412 -1.405 0.460", "O -0.969 1.243 0.598", "Si 0.736 1.695 -2.556", "O 0.088 0.243 -2.790", "F 2.285 1.532 -2.172", "F 0.745 2.513 -3.929", "O -0.032 2.612 -1.486", "O 1.122 -1.892 -1.783", "O 0.741 1.458 2.596", "O 1.197 -1.286 2.637", "H -1.528 -0.150 -1.914", "H -3.191 -1.370 1.459", "H 0.171 -1.412 1.263", "H 0.556 -0.613 -2.497", "H 0.854 -2.712 -2.224", "H -0.404 2.172 -0.671", "H 0.596 -1.856 -0.948", "H 0.901 -1.797 3.408", "H 0.345 1.767 3.425", "H -0.344 1.374 1.374", "H 0.969 0.513 2.752", "H 2.110 -1.576 2.475"]}, "run_times": ["search by a learned potential (OrbMol-v2) plus a model of solvation (25 atoms): 1,062 s on 32 vCPUs (AMD EPYC).", "convergence of saddles, with the descents to their ends, by B3LYP-D4 in C-PCM water, in PySCF, 5 runs (25 atoms): 401 to 545 s each on 8 vCPUs (AMD EPYC).", "relaxation of the lowest candidates by B3LYP-D4 in C-PCM water, in PySCF, 6 runs (25 atoms): 41 to 479 s each on 8 vCPUs (AMD EPYC, Intel Xeon).", "vibrations by B3LYP-D4 in C-PCM water, in PySCF, 10 runs (13 to 25 atoms): 144 to 1,038 s each on 16 vCPUs (AMD EPYC).", "search by a learned potential (OrbMol-v2) plus a model of solvation, 2 runs (12 to 13 atoms): 153 to 287 s each on 16 vCPUs (AMD EPYC).", "relaxation of the lowest candidates by B3LYP-D4 in C-PCM water, in PySCF, 5 runs (3 to 13 atoms): 17 to 459 s each on 4 vCPUs (AMD EPYC).", "vibrations by B3LYP-D4 in C-PCM water, in PySCF, 4 runs (3 to 12 atoms): 7 to 235 s each on 4 vCPUs (AMD EPYC, Intel Xeon).", "search by a learned potential (OrbMol-v2) plus a model of solvation, 3 runs (3 to 9 atoms): 10 to 208 s each on 4 vCPUs (AMD EPYC).", "def2-TZVPD single points in PySCF, in four functionals in SMD water, and in ωB97M-V also in C-PCM and a vacuum, 14 runs (3 to 25 atoms): 18 to 1,415 s each on 4 vCPUs (AMD EPYC, Intel Xeon)."]}